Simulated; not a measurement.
{"material": "amorphous Si₇₉Ge₂₁ oxide", "family": "silicate glasses and oxynitrides", "design": {"base": "Si", "second": "Ge", "second_percent": 21, "third": null, "third_percent": 0, "fourth": null, "fourth_percent": 0, "nitrogen": 0}, "nominal_atomic_percent": {"Ge": 7.0, "O": 66.67, "Si": 26.33}, "method": "One cell of this glass, which learned potentials quenched from the melt and DFT then relaxed. One cell's values scatter about the glass's. Springs kept the hot anions from pairing. So fast a quench leaves more disorder than a real glass has, and the composition may really crystallise or unmix. VASP then calculated the cells in r²SCAN+rVV10 at one k-point, without spin. A cell counts as relaxed if no force is over 0.15 eV/Å. A learned potential proposes how the ions follow a strain or a field, and directions in which it slides are pinned. That can leave one cell's modulus a fifth too high. The moduli are Voigt's averages, an upper bound. Neighbours are counted within 1.32 times the cation's usual distance to its three nearest anions, and their means are over the cations. The mean bond length averages each kind of bond's median. The formation energy is from the elements' crystals and molecules, whose runs had their own cutoff and k-meshes, with no correction. The electrons' responses are plain r²SCAN's. The spectrum is of independent electrons on a finer mesh, with the empty bands raised by HSE06's shift. Tauc's line is fitted where α is 30,000 to 100,000 per cm, and no gap is given where it ends well below the cells' lowest transitions. The index is at 633 nm, from ε∞ in a finite field, with that spectrum's dispersion.", "check_against_measurements": {"summary": "Against measurements on dense films and bulk glasses of oxides and oxynitrides, this method's mean error, and its root-mean-square error in a change, were: density 1% low and 5% (45 cases); Young's modulus 18% low and 21% (29 cases); index 1% high and 3% (34 cases); dielectric constant κ 3% low and 37% (76 cases); Tauc gap 13% low and 23% (31 cases, and 1 with no value). Over amorphous materials of all sorts, they were 1% high and 2% for 50 bond lengths, and 1% high and 13% for 53 coordination numbers. No formation energy or thermal conductivity was compared.", "properties": {"density": {"bar": "met", "least_change_taken_as_resolved": "12%"}, "Young's modulus": {"bar": "missed, with an error in a change of 21% (23% among films), against a bar of 11% and 64% for predicting no change", "least_change_taken_as_resolved": "26%"}, "refractive index": {"bar": "missed, with an error in a change of 4.1% among films, against a bar of 3.5% and 19% for predicting no change", "least_change_taken_as_resolved": "7%"}, "dielectric constant κ": {"bar": "missed, with an error in a change of 37% (45% among films), against a bar of 15% and 90% for predicting no change", "least_change_taken_as_resolved": "45%"}, "Tauc gap": {"bar": "missed, with an error in a change of 23%, against a bar of 9% and 39% for predicting no change", "least_change_taken_as_resolved": "26%"}, "mean bond length": {"bar": "missed, with an error in a change of 2.7% among films, against a bar of 2% and 22% for predicting no change", "least_change_taken_as_resolved": "4%"}, "mean coordination number": {"bar": "missed, with an error in a change of 13% (15% among films), against a bar of 10% and 69% for predicting no change", "least_change_taken_as_resolved": "17%"}}}, "atoms_in_the_cell": {"Ge": 7, "O": 66, "Si": 26}, "density_g_per_cm3": 2.468, "youngs_modulus_gpa": 55.465, "mean_coordination": 4.0, "mean_bond_length_angstrom": 1.65, "formation_energy_ev_per_atom": -2.709, "bulk_modulus_gpa": 27.444, "shear_modulus_gpa": 23.842, "failures": [], "structure_from_the_learned_potential": {"cubic_cell_side_angstrom": 11.586, "positions_angstrom": {"Ge": [[5.008, 3.091, 1.58], [6.665, 7.689, 10.001], [4.122, 3.875, 8.221], [0.941, 6.37, 8.603], [2.619, 1.38, 2.761], [2.622, 7.118, 4.085], [9.381, 3.296, 5.687]], "O": [[0.686, 6.028, 10.297], [9.774, 2.156, 9.731], [2.922, 8.837, 4.104], [8.322, 3.093, 4.331], [9.914, 8.452, 1.688], [5.051, 4.104, 9.655], [4.112, 5.155, 7.048], [0.468, 4.952, 7.694], [9.873, 11.033, 4.584], [8.852, 9.954, 11.305], [5.249, 0.616, 9.662], [0.302, 2.34, 8.196], [6.82, 3.791, 6.821], [10.595, 6.194, 2.892], [9.555, 11.056, 2.001], [6.637, 8.448, 8.421], [1.656, 3.275, 6.051], [8.728, 4.45, 8.991], [11.287, 10.173, 0.213], [4.172, 11.0, 0.278], [8.23, 6.869, 10.149], [7.232, 4.672, 11.118], [11.21, 9.781, 6.484], [3.675, 2.772, 2.665], [9.918, 5.139, 11.22], [1.303, 1.916, 3.745], [10.73, 8.51, 4.221], [11.341, 9.99, 9.114], [7.64, 6.459, 7.345], [7.683, 8.691, 5.905], [2.209, 9.885, 1.798], [10.902, 2.781, 5.118], [7.745, 9.886, 3.528], [4.936, 1.944, 0.293], [7.32, 2.196, 9.237], [5.983, 2.084, 4.946], [9.121, 2.46, 7.203], [1.93, 10.49, 10.765], [5.952, 8.09, 4.062], [2.6, 6.888, 8.269], [5.444, 6.545, 10.496], [0.288, 3.399, 10.643], [7.544, 11.075, 9.305], [6.716, 11.556, 0.15], [6.561, 0.948, 7.213], [4.908, 4.612, 0.719], [0.226, 0.73, 10.297], [2.478, 3.575, 8.643], [8.45, 7.397, 3.674], [0.509, 4.967, 1.126], [6.463, 9.108, 10.966], [0.845, 10.441, 4.14], [9.23, 8.708, 7.944], [3.185, 11.505, 3.58], [2.144, 6.615, 5.709], [6.483, 2.943, 2.478], [1.558, 6.766, 2.775], [4.562, 7.437, 6.213], [2.132, 0.827, 1.16], [9.024, 4.98, 5.923], [11.532, 7.623, 8.005], [4.137, 6.253, 3.886], [0.837, 4.484, 3.761], [4.594, 2.518, 7.258], [7.774, 0.803, 3.405], [6.439, 5.743, 5.153]], "Si": [[6.025, 2.349, 6.536], [0.812, 3.141, 4.658], [0.356, 10.719, 10.428], [8.752, 11.132, 3.402], [1.232, 3.517, 7.601], [11.071, 9.959, 4.877], [6.65, 0.769, 8.832], [3.332, 6.562, 6.85], [7.839, 8.079, 7.389], [7.472, 8.524, 4.309], [8.545, 5.29, 10.378], [9.936, 7.644, 3.099], [5.642, 4.969, 10.892], [2.276, 10.146, 3.414], [7.414, 10.421, 10.807], [10.817, 9.052, 7.889], [9.893, 9.889, 0.939], [11.377, 2.151, 9.732], [8.714, 2.843, 8.736], [5.232, 0.487, 11.3], [7.109, 2.214, 3.774], [7.459, 5.235, 6.31], [5.299, 6.851, 4.852], [0.47, 5.566, 2.623], [11.529, 4.881, 11.198], [2.588, 10.926, 0.599]]}}, "structure_relaxed_by_dft": {"cubic_cell_side_angstrom": 11.557, "positions_angstrom": {"Ge": [[4.987, 3.098, 1.571], [6.643, 7.683, 9.972], [4.118, 3.858, 8.198], [0.934, 6.344, 8.575], [2.605, 1.368, 2.755], [2.602, 7.101, 4.085], [9.361, 3.307, 5.682]], "O": [[0.682, 6.016, 10.272], [9.747, 2.136, 9.711], [2.913, 8.818, 4.132], [8.309, 3.089, 4.322], [9.891, 8.415, 1.68], [5.055, 4.077, 9.629], [4.116, 5.139, 7.026], [0.447, 4.924, 7.671], [9.84, 11.019, 4.579], [8.844, 9.922, 11.274], [5.235, 0.6, 9.635], [0.308, 2.315, 8.175], [6.787, 3.784, 6.805], [10.562, 6.157, 2.897], [9.552, 11.026, 1.993], [6.604, 8.455, 8.394], [1.681, 3.262, 6.038], [8.708, 4.445, 8.976], [11.286, 10.134, 0.221], [4.184, 10.974, 0.303], [8.211, 6.87, 10.128], [7.212, 4.671, 11.104], [11.182, 9.762, 6.467], [3.667, 2.759, 2.668], [9.897, 5.134, 11.207], [1.283, 1.907, 3.728], [10.679, 8.491, 4.213], [11.316, 9.956, 9.097], [7.584, 6.449, 7.346], [7.659, 8.664, 5.876], [2.225, 9.842, 1.803], [10.886, 2.803, 5.12], [7.735, 9.857, 3.498], [4.924, 1.951, 0.283], [7.29, 2.194, 9.218], [5.962, 2.084, 4.916], [9.088, 2.458, 7.188], [1.951, 10.448, 10.732], [5.916, 8.077, 4.03], [2.598, 6.856, 8.261], [5.42, 6.531, 10.441], [0.287, 3.388, 10.615], [7.543, 11.051, 9.279], [6.723, 11.548, 0.153], [6.549, 0.941, 7.184], [4.874, 4.618, 0.713], [0.241, 0.72, 10.286], [2.471, 3.584, 8.633], [8.408, 7.36, 3.653], [0.523, 4.948, 1.129], [6.446, 9.099, 10.945], [0.835, 10.418, 4.115], [9.202, 8.687, 7.927], [3.189, 11.476, 3.585], [2.125, 6.588, 5.708], [6.473, 2.953, 2.457], [1.535, 6.777, 2.769], [4.548, 7.425, 6.193], [2.118, 0.809, 1.155], [8.992, 4.991, 5.918], [11.502, 7.596, 7.965], [4.111, 6.224, 3.871], [0.87, 4.482, 3.758], [4.564, 2.495, 7.228], [7.752, 0.809, 3.378], [6.422, 5.735, 5.126]], "Si": [[5.999, 2.338, 6.508], [0.827, 3.139, 4.652], [0.375, 10.68, 10.403], [8.734, 11.113, 3.384], [1.232, 3.498, 7.584], [11.037, 9.94, 4.863], [6.635, 0.763, 8.802], [3.326, 6.542, 6.836], [7.808, 8.07, 7.368], [7.44, 8.5, 4.279], [8.526, 5.289, 10.364], [9.901, 7.608, 3.093], [5.624, 4.963, 10.862], [2.279, 10.117, 3.417], [7.409, 10.403, 10.783], [10.788, 9.028, 7.867], [9.886, 9.853, 0.935], [11.351, 2.135, 9.712], [8.688, 2.838, 8.724], [5.231, 0.49, 11.274], [7.094, 2.221, 3.753], [7.423, 5.23, 6.3], [5.274, 6.836, 4.828], [0.474, 5.552, 2.62], [11.505, 4.869, 11.177], [2.598, 10.881, 0.601]]}}, "run_times": ["melt and quench on the learned potential PET-MAD-S 1.6 (with VASP's single points, to correct its pressure), 6 runs (99 to 102 atoms): 5,044 to 9,309 s each on 4 vCPUs (AMD EPYC, Intel Xeon).", "r²SCAN+rVV10 relaxation in VASP, 6 runs (99 to 102 atoms): 549 to 30,292 s each on 16 vCPUs (AMD EPYC, Intel Xeon).", "r²SCAN response to a field in VASP, 3 runs (99 to 102 atoms): 1,469 to 1,930 s each on 16 vCPUs (AMD EPYC).", "r²SCAN response to a field in VASP (again, by damped steps, as the Born charges had missed their sum rule) (99 atoms): 2,339 s on 16 vCPUs (AMD EPYC).", "r²SCAN+rVV10 force constants in VASP, 3 runs (99 to 102 atoms): 1,141 to 1,911 s each on 16 vCPUs (AMD EPYC).", "r²SCAN+rVV10 elastic constants in VASP, 5 runs (99 to 102 atoms): 1,297 to 2,685 s each on 16 vCPUs (AMD EPYC, Intel Xeon).", "HSE06 levels in VASP, 3 runs (99 to 102 atoms): 192 to 245 s each on 16 vCPUs (AMD EPYC).", "r²SCAN optical spectrum in VASP, 3 runs (99 to 102 atoms): 673 to 955 s each on 16 vCPUs (AMD EPYC)."]}